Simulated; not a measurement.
{"material": "amorphous SiO₂/largely crystalline HfO₂ with an oxide layer of 50% Eu and 50% La", "family": "dipole layers between amorphous silica and largely crystalline hafnia", "design": {"dopant": "La", "codopant": "Eu", "share": 50}, "added_cations_1e14_per_cm2": {"Eu": 3.63, "La": 3.63}, "method": "Learned potentials made this structure. NEP89 quenched the two films, and PET-MAD relaxed them, and then, with every mass set to 25 u, melted the middle of the stack at 5000 K, held it at 3200 K for 4.5 ps, cooled it to 1400 K in 9 ps and then to 100 K, and relaxed it. r²SCAN in VASP at 420 eV (PAW, Γ point, dipole correction) then relaxed it for up to 12 steps, towards 0.12 eV/Å. Atoms tagged 0 stayed where the potentials put them, and those tagged 2 moved as one body. A threshold shift is the vacuum step of a blank, which is the same stack with a layer of HfO₂, less this stack's. The learned potential is poor for open 4f shells, so it melted Y in place of Eu, and only the DFT relaxation tells the two apart. There Eu is trivalent, with its 4f electrons held in the core, so their levels are left out of the gap. Our DFT code has no PAW file of Eu, Gd or Yb with 4f in the core, so VASP calculated these cells. The undoped ones are our DFT code's.", "check_against_measurements": "This method missed its check: for six elements, differences between mean shifts were 0.32 V off, where 0.25 was allowed and predicting no change gives 0.44. That supports a large change's direction, and not its size. The other quantities are unchecked. No measured shift was compared for Eu.", "limits": "There is no silicon channel, gate metal or fixed charge, and the layer was put at the interface by hand. The potentials have no explicit long-range electrostatics. PET-MAD's energies favour large dipoles more than r²SCAN's do, so it probably exaggerates differences between layers. The slab's free faces can set its gap. The melt's height is fixed by an assumed volume for each oxide, which the added thickness mostly repeats.", "note": "This is one small glass. Its step scatters from glass to glass by 0.6 to 1.2 V, depending on the layer, so only the mean of many is a prediction. A state's shares are of its weight inside VASP's PAW spheres, and another division would give other shares.", "zero_of_the_shifts": "The blank only adds HfO₂ to HfO₂, which should shift nothing, yet its vacuum step lies 0.26 ± 0.05 V from that of the stack with no layer, for an unknown cause. So the zero of these shifts is unsure by about that much, and those from the blank were mostly more negative than the measured ones.", "threshold_shift_of_all_cells_V": {"mean": -0.536, "standard_error": 0.068, "cells": 127, "mean_from_the_stack_with_no_layer": -0.275}, "r2SCAN": {"vacuum_step_hafnia_less_silica_eV": -1.114, "slab_gap_eV": 3.761, "highest_filled_state_shares": {"O": 0.92, "Si": 0.0, "Hf": 0.07, "La": 0.01, "Eu": 0.01}, "lowest_empty_state_shares": {"O": 0.15, "Si": 0.0, "Hf": 0.84, "La": 0.0, "Eu": 0.01}, "threshold_shift_V": 0.567, "largest_force_left_eV_per_angstrom": 0.398, "dopants": {"Eu": {"effective_coordination_number": 5.47, "oxygen_bond_angstrom": 2.322, "share_of_its_oxygens_on_Si": 0.16, "share_of_its_oxygens_on_Hf": 0.74}, "La": {"effective_coordination_number": 5.37, "oxygen_bond_angstrom": 2.418, "share_of_its_oxygens_on_Si": 0.3, "share_of_its_oxygens_on_Hf": 0.6}}, "Si_O_Si_bridges": 44, "oxygens_on_one_Si": 8, "O_O_bonds": 0}, "structure_from_the_learned_potentials": {"cell_angstrom": [10.5, 10.5, 29.0], "elements": "O O Si Si O O O O O Si O O O Si Si Si O O Si O Si O O Si O Si O Si O O O O O O O Si Si O Si O Si Si Si O O O Si Si O Si O O O O Si O O Si O O O O O O Si O O O O O Si O Hf O O O O Hf Hf Hf O O O O O Hf O Hf O Hf O O O O Hf Hf O O Hf O O O Hf Hf Hf O O O O Hf O O Hf O O Hf Hf O O O O O O O O Hf O Hf O O O O Hf O O O Hf Hf O Hf O O Hf O O O O La O La Eu Eu O O La O La Eu Eu O O O O O", "tags": "01011100010100111110101100111011011000000010000101000001101110110101001122121222111121212111222212121112122211222112112212211112111212212221121211111111111111111111", "positions_angstrom": [[4.548, 9.423, 6.056], [9.87, 3.548, 9.077], [1.286, 8.733, 8.665], [0.468, 2.438, 9.524], [5.528, 3.624, 12.873], [5.366, 9.338, 11.41], [8.358, 1.677, 8.226], [8.595, 7.397, 7.52], [8.01, 4.345, 7.331], [4.224, 6.593, 10.033], [7.079, 8.586, 5.566], [10.271, 1.357, 10.468], [4.397, 6.359, 8.443], [4.321, 5.8, 6.946], [5.916, 7.955, 12.015], [3.752, 9.393, 11.103], [8.781, 8.423, 9.9], [9.874, 7.194, 12.047], [9.899, 5.719, 11.345], [0.946, 1.65, 8.208], [9.368, 7.238, 8.947], [2.76, 8.645, 7.978], [5.919, 1.246, 9.437], [4.202, 2.85, 12.389], [8.089, 6.135, 5.34], [7.242, 4.876, 5.987], [7.509, 8.104, 12.236], [4.314, 1.524, 9.54], [3.419, 7.966, 10.348], [6.336, 0.711, 5.084], [5.625, 6.733, 10.908], [3.413, 5.304, 10.538], [6.229, 2.314, 7.124], [5.283, 7.436, 13.42], [3.949, 1.695, 13.491], [0.662, 1.818, 6.598], [0.393, 9.435, 5.99], [3.767, 2.085, 8.058], [6.037, 2.273, 5.526], [2.039, 2.406, 6.022], [8.977, 3.139, 7.795], [6.831, 1.205, 8.124], [0.389, 0.054, 11.215], [0.237, 0.528, 5.691], [6.647, 10.227, 7.503], [4.456, 2.57, 5.385], [3.451, 2.866, 6.641], [8.927, 8.413, 11.524], [1.895, 8.942, 5.549], [2.219, 4.398, 11.117], [9.952, 2.892, 6.512], [6.951, 3.549, 5.014], [3.434, 4.455, 6.923], [9.718, 8.455, 5.397], [8.378, 7.651, 5.932], [3.576, 0.16, 10.078], [1.737, 3.216, 10.127], [3.227, 8.516, 6.404], [9.621, 9.792, 11.926], [0.955, 5.347, 11.354], [3.096, 9.26, 12.576], [3.613, 6.975, 6.076], [4.25, 2.542, 10.791], [9.144, 4.638, 12.295], [6.135, 9.835, 6.006], [9.159, 5.907, 9.893], [0.512, 7.299, 8.842], [10.417, 1.032, 15.848], [0.296, 9.447, 7.604], [5.799, 5.492, 6.38], [9.33, 4.409, 13.941], [1.12, 9.547, 10.096], [1.466, 0.163, 22.456], [5.301, 8.917, 21.977], [6.781, 7.641, 16.237], [0.098, 0.167, 23.929], [9.215, 5.388, 17.855], [9.303, 1.912, 23.556], [1.465, 7.163, 22.455], [9.303, 8.911, 23.559], [9.13, 3.982, 20.075], [9.222, 7.339, 19.553], [3.895, 5.591, 18.395], [1.958, 9.017, 18.204], [5.346, 7.166, 23.935], [8.191, 7.113, 17.641], [8.158, 0.162, 23.984], [5.351, 5.685, 19.864], [2.578, 1.913, 22.172], [10.414, 5.535, 19.693], [6.244, 3.832, 20.166], [5.599, 0.608, 17.846], [0.099, 7.166, 23.929], [8.158, 3.663, 23.983], [4.05, 8.911, 23.56], [6.715, 7.163, 22.461], [9.735, 0.011, 19.431], [0.051, 5.419, 21.972], [3.378, 8.87, 14.518], [7.826, 1.913, 22.172], [1.3, 0.642, 12.366], [6.81, 10.356, 20.428], [5.721, 1.679, 19.7], [1.466, 3.663, 22.455], [5.307, 8.927, 19.821], [8.157, 7.162, 23.986], [5.346, 0.165, 23.933], [7.827, 5.414, 22.172], [1.932, 9.822, 15.409], [8.707, 2.023, 16.024], [7.829, 8.912, 22.173], [5.347, 3.665, 23.935], [4.05, 5.412, 23.561], [1.311, 1.381, 18.607], [1.116, 3.742, 20.09], [4.051, 1.912, 23.562], [6.334, 9.64, 16.678], [6.604, 5.702, 18.22], [0.051, 8.917, 21.972], [5.3, 5.418, 21.978], [4.196, 0.058, 19.967], [0.098, 3.664, 23.927], [2.905, 3.664, 23.983], [7.142, 3.168, 16.712], [3.132, 2.045, 16.288], [7.795, 3.883, 18.486], [9.618, 2.784, 17.747], [6.715, 0.162, 22.461], [4.163, 2.548, 18.848], [4.045, 7.33, 20.274], [1.32, 6.963, 20.359], [2.906, 0.162, 23.984], [2.587, 7.276, 18.878], [0.051, 1.918, 21.97], [2.579, 8.913, 22.169], [7.408, 8.916, 18.444], [9.302, 5.413, 23.557], [6.714, 3.663, 22.461], [5.299, 1.918, 21.977], [10.099, 2.125, 19.585], [4.793, 9.887, 15.442], [2.905, 7.163, 23.982], [8.567, 9.131, 20.115], [2.578, 5.413, 22.17], [8.339, 5.505, 14.598], [2.778, 3.736, 12.497], [5.202, 4.772, 15.356], [0.644, 6.48, 15.773], [4.638, 8.449, 17.946], [5.237, 2.375, 15.43], [6.334, 5.43, 13.681], [4.929, 6.456, 16.588], [8.853, 2.888, 14.255], [0.341, 4.582, 14.533], [1.603, 1.621, 14.3], [9.724, 8.062, 16.716], [2.37, 3.537, 18.037], [3.34, 0.346, 17.924], [0.275, 9.982, 17.272], [1.276, 5.877, 18.012], [2.982, 7.145, 15.524], [7.683, 1.976, 19.207], [6.602, 7.262, 20.398], [7.517, 0.449, 15.804]]}, "structure_after_r2SCAN": {"cell_angstrom": [10.5, 10.5, 29.0], "elements": "O O Si Si O O O O O Si O O O Si Si Si O O Si O Si O O Si O Si O Si O O O O O O O Si Si O Si O Si Si Si O O O Si Si O Si O O O O Si O O Si O O O O O O Si O O O O O Si O Hf O O O O Hf Hf Hf O O O O O Hf O Hf O Hf O O O O Hf Hf O O Hf O O O Hf Hf Hf O O O O Hf O O Hf O O Hf Hf O O O O O O O O Hf O Hf O O O O Hf O O O Hf Hf O Hf O O Hf O O O O La O La Eu Eu O O La O La Eu Eu O O O O O", "tags": "01011100010100111110101100111011011000000010000101000001101110110101001122121222111121212111222212121112122211222112112212211112111212212221121211111111111111111111", "positions_angstrom": [[4.548, 9.423, 6.056], [9.873, 3.538, 9.078], [1.286, 8.733, 8.665], [0.435, 2.398, 9.538], [5.681, 3.697, 12.604], [5.325, 9.346, 11.4], [8.358, 1.677, 8.226], [8.595, 7.397, 7.52], [8.01, 4.345, 7.331], [4.185, 6.595, 10.017], [7.079, 8.586, 5.566], [10.186, 1.296, 10.42], [4.397, 6.359, 8.443], [4.321, 5.8, 6.946], [5.862, 7.966, 12.006], [3.715, 9.412, 11.044], [8.754, 8.417, 9.881], [9.865, 7.174, 11.972], [9.891, 5.712, 11.25], [0.946, 1.65, 8.208], [9.368, 7.248, 8.926], [2.76, 8.645, 7.978], [5.926, 1.238, 9.438], [4.332, 2.92, 12.24], [8.089, 6.135, 5.34], [7.242, 4.876, 5.987], [7.475, 8.038, 12.198], [4.322, 1.532, 9.503], [3.398, 7.977, 10.302], [6.336, 0.711, 5.084], [5.576, 6.728, 10.906], [3.333, 5.312, 10.444], [6.229, 2.314, 7.124], [5.271, 7.406, 13.409], [4.129, 1.7, 13.261], [0.662, 1.818, 6.598], [0.393, 9.435, 5.99], [3.767, 2.085, 8.058], [6.037, 2.273, 5.526], [2.039, 2.406, 6.022], [8.977, 3.139, 7.795], [6.831, 1.205, 8.124], [0.362, 0.041, 11.206], [0.237, 0.528, 5.691], [6.647, 10.227, 7.503], [4.456, 2.57, 5.385], [3.451, 2.866, 6.641], [8.9, 8.396, 11.504], [1.895, 8.942, 5.549], [2.214, 4.38, 11.106], [9.952, 2.892, 6.512], [6.951, 3.549, 5.014], [3.434, 4.455, 6.923], [9.718, 8.455, 5.397], [8.378, 7.651, 5.932], [3.57, 0.187, 10.041], [1.683, 3.137, 10.223], [3.227, 8.516, 6.404], [9.6, 9.765, 11.918], [0.934, 5.308, 11.364], [2.99, 9.266, 12.469], [3.613, 6.975, 6.076], [4.24, 2.646, 10.648], [9.054, 4.644, 12.15], [6.135, 9.835, 6.006], [9.147, 5.892, 9.815], [0.512, 7.299, 8.842], [10.504, 1.129, 15.497], [0.296, 9.447, 7.604], [5.799, 5.492, 6.38], [9.436, 4.325, 13.751], [1.115, 9.54, 10.093], [1.566, 0.292, 22.062], [5.401, 9.046, 21.583], [6.98, 7.742, 15.877], [0.198, 0.296, 23.535], [9.38, 5.497, 17.505], [9.403, 2.042, 23.162], [1.565, 7.292, 22.061], [9.403, 9.04, 23.165], [9.278, 4.104, 19.743], [9.359, 7.428, 19.211], [4.068, 5.717, 18.018], [2.104, 9.088, 17.952], [5.446, 7.295, 23.541], [8.332, 7.212, 17.3], [8.258, 0.292, 23.591], [5.513, 5.81, 19.464], [2.678, 2.042, 21.779], [10.546, 5.644, 19.363], [6.423, 3.98, 19.803], [5.77, 0.757, 17.447], [0.199, 7.295, 23.536], [8.258, 3.793, 23.589], [4.15, 9.041, 23.166], [6.815, 7.292, 22.067], [9.854, 0.134, 19.157], [0.151, 5.548, 21.578], [3.374, 8.993, 14.377], [7.926, 2.042, 21.779], [1.271, 0.691, 12.313], [6.931, 10.443, 20.032], [5.901, 1.778, 19.282], [1.566, 3.792, 22.062], [5.371, 9.058, 19.489], [8.257, 7.291, 23.592], [5.446, 0.294, 23.54], [7.927, 5.543, 21.778], [2.186, 10.131, 15.399], [8.823, 2.089, 15.774], [7.929, 9.042, 21.779], [5.447, 3.794, 23.541], [4.15, 5.542, 23.167], [1.422, 1.496, 18.295], [1.25, 3.857, 19.814], [4.151, 2.041, 23.168], [6.496, 9.7, 16.361], [6.784, 5.838, 17.87], [0.151, 9.046, 21.579], [5.4, 5.547, 21.584], [4.351, 0.22, 19.578], [0.198, 3.794, 23.534], [3.005, 3.793, 23.589], [7.274, 3.226, 16.491], [3.293, 2.295, 15.972], [7.961, 4.017, 18.178], [9.764, 2.911, 17.424], [6.815, 0.291, 22.068], [4.399, 2.742, 18.496], [4.171, 7.44, 19.879], [1.443, 7.072, 19.998], [3.006, 0.292, 23.59], [2.696, 7.333, 18.518], [0.151, 2.047, 21.577], [2.679, 9.042, 21.775], [7.705, 9.075, 18.008], [9.402, 5.542, 23.164], [6.814, 3.793, 22.067], [5.399, 2.047, 21.583], [10.219, 2.219, 19.263], [4.942, 9.88, 15.136], [3.005, 7.292, 23.589], [8.692, 9.221, 19.765], [2.678, 5.542, 21.777], [8.782, 5.602, 14.517], [2.902, 3.804, 12.473], [5.526, 4.816, 15.049], [0.602, 6.28, 15.534], [4.872, 8.619, 17.575], [5.461, 2.437, 15.178], [6.69, 5.457, 13.374], [5.035, 6.602, 16.122], [8.611, 2.974, 14.02], [0.484, 4.19, 14.218], [1.771, 1.89, 14.139], [9.911, 8.035, 16.33], [2.538, 3.632, 17.818], [3.453, 0.424, 17.472], [0.37, 10.031, 16.963], [1.414, 5.894, 17.724], [2.932, 7.266, 15.298], [7.885, 2.093, 18.905], [6.729, 7.426, 20.001], [7.681, 0.519, 15.532]]}, "run_times": ["melt and quench of 2 cells with the learned potential PET-MAD, 64 runs (164 atoms): 2,066 to 4,894 s each on 4 vCPUs (AMD EPYC, Intel Xeon).", "r²SCAN relaxation in VASP, 127 runs (164 atoms): 2,316 to 6,812 s each on 16 vCPUs (AMD EPYC, Intel Xeon).", "HSE06 single point in VASP, 4 runs (164 atoms): 1,960 to 2,099 s each on 16 vCPUs (AMD EPYC)."]}